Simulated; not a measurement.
{"formula": "K2NpSnCl8", "space_group": "P2/m", "property": "Mössbauer parameters", "of": {"nucleus": "237Np"}, "method": {"name": "r²SCAN", "program": "dft", "known_error": "In our tests its isomer shifts missed 6 measured ones by 6 mm/s on average, of a range of 92."}, "notes": ["The parameters are for atoms at rest. They are calculated with harder PAW data than usual. Velocities are for the γ ray of 59.54 keV. They are calculated without the U, on the structure and in the magnetic order that r²SCAN+U gave. The coupling is eQVzz, for the ground level's tabulated quadrupole moment Q of +3886 mb (Stone, IAEA, INDC(NDS)-0833, 2021).", "The isomer shift is against NpAl₂, from the density at the nucleus by a straight line that is fitted to the measured shifts of 6 sites. So few sites, of which only one is in a metal, make the known error itself unsure. The one of Np(VI) was missed by 16 mm/s when it was left out of the fit. We haven't compared this nucleus's calculated couplings with measured ones.", "Spin–orbit coupling is left out, which can move the gradients at and beside Np and Sn. In our tests it moved some heavy elements' by next to nothing, and Bi's in Bi₂Se₃ by over half.", "The gradients are those of the magnetic state, whose order, uneven filling of the orbitals or slight distortion can give a site a gradient or an asymmetry that the structure's symmetry forbids.", "The remaining notes are on the crystal's structure and ground state.", "The ground state's moments on neptunium are the spins alone, without the orbital moments that spin–orbit coupling brings. The real moments on neptunium, and their order, may be quite different, or they may vanish.", "r²SCAN+U can choose the wrong magnetic order, or give one to a crystal that really has none."], "caution": "The crystal's structure or ground state is in some doubt; see the notes after the results.", "structure": {"cell": {"a": 6.614, "b": 8.742, "c": 7.006, "beta": 92.16}, "sites": [["K", "2i", 0, 0.2537, 0], ["Np", "1g", 0.5, 0, 0.5], ["Sn", "1h", 0.5, 0.5, 0.5], ["Cl", "2m", 0.2772, 0, 0.1862], ["Cl", "2n", 0.2572, 0.5, 0.1839], ["Cl", "4o", 0.2797, 0.2242, 0.6346]], "relaxed_in": "r²SCAN+U (U = 1 eV on Np)", "starting_structure": "a calculated one from the Alexandria database"}, "values": {"sites": {"Np": {"isomer_shift_mm_per_s": -4, "quadrupole_coupling_mm_per_s": null}}}, "ground_state": {"method": "r²SCAN+U", "program": "dft", "energy_above_hull_meV_per_atom": 105, "magnetic_order": "ferromagnetic", "kind_of_order_is_decided_in_this_method": false}, "notes_on_the_results": {"notes": ["At Np the calculation gives a quadrupole coupling eQVzz of +32.22 mm/s, from Vzz = +16.5 at 89° to its shortest bond (to Cl) and η = 0.17, with Vzz in 10²¹ V/m².", "No quadrupole coupling is given as a value, since the f shell may be partly filled, and this calculation can't be relied on for which of its orbitals are filled.", "No hyperfine field is given, since at Np it usually comes mostly from the 5f electrons' orbital moment, which needs spin–orbit coupling.", "The remaining notes are on the crystal's structure and ground state.", "The magnetic order is undecided, since the lowest states are too close to rank with confidence.", "The electrons with a U may settle in several states, and this is the lowest that a search found in this cell."]}, "run_times": {"this_property": ["r²SCAN single point (12 atoms, 24 k-points, spin-polarised): 56 s on 4 vCPUs (Intel Xeon).", "r²SCAN single point (12 atoms, 96 k-points, spin-polarised): 44 s on 16 vCPUs (Intel Xeon).", "r²SCAN single point with electric field gradients (12 atoms, 96 k-points, spin-polarised, 800 eV cutoff): 90 s on 16 vCPUs (AMD EPYC).", "Together these used 39 vCPU-minutes."]}}